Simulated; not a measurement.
{"formula": "Sc4In5Al2", "space_group": "P2/m", "property": "magnetic moments under pressure", "method": {"name": "r²SCAN, from cells of slightly less and more volume with the shape and atoms relaxed, at 0 K", "program": "dft", "known_error": "In our tests of r²SCAN on three strongly magnetic metals, the net moment's fall with pressure was within 12% of the measured one in two of them, but three times too small in YFe₂, and in 29 crystals whose d ln m/d ln V was 1 or more, another meta-GGA found no magnetic order in half, and typically differed by a factor of two in the rest."}, "caution": "The crystal's structure or ground state is in some doubt; see the notes after the results.", "structure": {"cell": {"a": 7.572, "b": 3.233, "c": 9.711, "beta": 94.71}, "sites": [["Sc", "2m", 0.2373, 0, 0.5578], ["Sc", "2m", 0.3301, 0, 0.1205], ["In", "1b", 0, 0.5, 0], ["In", "2n", 0.0624, 0.5, 0.3095], ["In", "2n", 0.3208, 0.5, 0.8372], ["Al", "2n", 0.4372, 0.5, 0.3706]], "relaxed_in": "r²SCAN", "starting_structure": "a calculated one from the Alexandria database"}, "values": {"log_moment_slope_with_log_volume": -0.57, "hydrostatic_bulk_modulus_GPa": 73.8}, "ground_state": {"method": "r²SCAN", "program": "dft", "energy_above_hull_meV_per_atom": 21, "magnetic_order": "antiferromagnetic"}, "notes_on_the_results": {"notes": ["With 2% less and more volume (steps of 0.02 in ln V), and the shape and atoms relaxed, in the same magnetic order, the pressure changes by +1.54 and −1.41 GPa, which is a bulk modulus of 73.8 GPa. Each 1% of volume changes a by 0.31%, b by 0.41% and c by 0.28%, and the angles too.", "The integral of the spin density's size, which is 0.09 μB per atom, changes by +1.09% when squeezed and by −1.18% when stretched, so d ln m/d ln V is −0.57.", "The remaining notes are on the crystal's structure and ground state.", "DFT often gives a metal weak moments that the real one lacks, so this one's may not be real."]}, "run_times": {"this_property": ["r²SCAN relaxation in a fixed cell, 7 runs (22 atoms, 180 k-points, spin-polarised): from 39 s (3 steps) to 83 s (4 steps) on 16 vCPUs, summing to 7.1 min."]}}